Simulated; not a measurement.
{"formula": "LiMnP2S6", "space_group": "C2", "property": "orbital make-up of the electronic states", "method": {"name": "r²SCAN+rVV10, with Löwdin's projections of the states", "program": "our DFT code", "known_error": "In our tests on 61 crystals, our DFT code and VASP agreed within 0.05 eV on a centre and 1 point on a share nine times in ten, but another choice of orbitals often changes a share by 10 to 60% of itself, and typically moves a centre by 0.1 eV, or by 0.3 for an early metal's d and 0.7 for a metal's p."}, "notes": ["Our DFT code projects the states on free atoms' orbitals, made orthogonal by Löwdin's method, and our own script averages over energy, so counts and shares are approximate.", "A shell's centre is the mean energy of the middle 80% of its filled states, over all its element's atoms, and its marks are the means around their 10% and 90% points. Its count includes its share of the bonds, so a formally empty shell has one too.", "Energies are from the valence-band top, and states are counted down to −12 eV, or −17 for P 3p and S 3p. A shell may have gaps between its marks, so its centre is a mean and needn't be a level. Weight in a distant band can pull a mark far out, and the centre too.", "The shares of the highest filled and the lowest empty state are means over any states that are degenerate with them. Those within 0.3 eV can differ, since a flatter band nearby can outweigh that state.", "The rest of the states lies in shells that aren't named, such as most elements' outer s, or in no orbital, as between the atoms. Most metals' empty p shells aren't projected on, so their neighbours' counts and shares take in part of that weight.", "The remaining notes are on the crystal's structure and ground state.", "r²SCAN+rVV10 can choose the wrong magnetic order, or give one to a crystal that really has none."], "caution": "The crystal's structure or ground state is in some doubt; see the notes after the results.", "structure": {"cell": {"a": 5.895, "b": 10.447, "c": 6.692, "beta": 105.3}, "sites": [["Li", "2a", 0, 0, 0], ["Mn", "2a", 0, 0.6736, 0], ["P", "4c", 0.0572, 0.3366, 0.1686], ["S", "4c", 0.2321, 0.5013, 0.252], ["S", "4c", 0.2391, 0.6737, 0.7642], ["S", "4c", 0.2528, 0.8223, 0.2539]], "relaxed_in": "r²SCAN+rVV10", "starting_structure": "a calculated one, made by putting other elements into a structure from the Materials Project or the Crystallography Open Database and relaxing it with the learned potential PET-OMat"}, "values": {"filled_shells": {"Mn 3d": {"electrons_per_atom": 5.3, "centre_eV": -3.35, "lower_mark_eV": -4.8, "upper_mark_eV": -1.4}, "P 3p": {"electrons_per_atom": 2.9, "centre_eV": null, "lower_mark_eV": null, "upper_mark_eV": -3.0}, "S 3p": {"electrons_per_atom": 4.6, "centre_eV": -3.09, "lower_mark_eV": -6.6, "upper_mark_eV": -1.2}}, "shares_within_0.3_eV_of_the_valence_band_top_percent": {"S 3p": 67, "Mn 3d": 26, "P 3p": 3, "the rest": 4}, "shares_within_0.3_eV_of_the_conduction_band_bottom_percent": {"S 3p": 61, "Mn 3d": 31, "P 3p": 3, "the rest": 5}, "shares_of_the_highest_filled_state_percent": {"S 3p": 70, "Mn 3d": 24, "P 3p": 2, "the rest": 4}, "shares_of_the_lowest_empty_state_percent": {"S 3p": 59, "Mn 3d": 32, "P 3p": 3, "the rest": 6}}, "ground_state": {"method": "r²SCAN+rVV10", "program": "our DFT code", "energy_above_hull_meV_per_atom": 9, "magnetic_order": "antiferromagnetic"}, "notes_on_the_results": {"notes": ["Part of P 3p lies far down, among the s bands, which pull its lower mark down to −13.8 eV, and can pull its centre too, which comes out at −7.79 eV, so neither is given as a value.", "The remaining notes are on the crystal's structure and ground state.", "Calculated moments can open a gap as narrow as this crystal's in one that is really a metal, as r²SCAN's do in TaSe₂, though a real gap may also be wider."]}, "run_times": {"this_property": ["Our DFT code, r²SCAN+rVV10 single point with density of states (20 atoms, 80 k-points, 490-point k-mesh for the density of states, spin-polarised): 2.3 min on 16 vCPUs (Intel Xeon)."]}}